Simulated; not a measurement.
{"formula": "LiNpCl6", "space_group": "C2/m", "property": "Bader charges", "method": {"name": "r²SCAN+rVV10, with Bader's analysis of the density", "program": "our DFT code", "known_error": "In our tests on over 100 crystals, our DFT code's and VASP's mean charges of an element differed by 0.01 e in the median, and by about 0.3 e at most, in perchlorates, where our DFT code's match a calculation with all the electrons."}, "notes": ["A Bader charge is not an oxidation state: in a salt it's usually smaller, and in an alloy it also counts how the atoms share the space.", "Our own script averages the atoms' charges, and gives any maximum of the density on a bond between two like atoms of a non-metal or metalloid to those atoms.", "The values leave out spin–orbit coupling.", "The remaining notes are on the crystal's structure and ground state.", "A partly filled 5f shell has several states in r²SCAN, and a calculation can end in one that is up to 0.1 eV per atom above the lowest, with another gap and another ranking of the magnetic orders.", "The ground state's moments on neptunium are the spins alone, without the orbital moments that spin–orbit coupling brings. The real moments on neptunium, and their order, may be quite different, or they may vanish.", "r²SCAN puts the filled 5f levels of neptunium too high and the empty ones too low, so the real gap may be much wider than r²SCAN's, as it was by 1.5 to 2 eV in our tests of three dioxides.", "With spin–orbit coupling a gap in r²SCAN+rVV10 is usually too narrow, so it needn't be nearer the real one than the gap without.", "r²SCAN+rVV10 can choose the wrong magnetic order, or give one to a crystal that really has none."], "values": {"mean_charges_e": {"Li": 0.92, "Np": 2.38, "Cl": -0.55}, "mean_basin_volumes_Å3": {"Li": 3.7, "Np": 16.9, "Cl": 30.8}}, "structure": {"cell": {"a": 6.37, "b": 10.867, "c": 6.299, "beta": 109.03}, "sites": [["Li", "2a", 0, 0, 0], ["Np", "2d", 0, 0.5, 0.5], ["Cl", "4i", 0.2554, 0, 0.7403], ["Cl", "8j", 0.2509, 0.3412, 0.752]], "relaxed_in": "r²SCAN+rVV10", "starting_structure": "a calculated one from the Alexandria database"}, "ground_state": {"method": "r²SCAN+rVV10", "program": "our DFT code", "energy_above_hull_meV_per_atom": 22, "magnetic_order": "antiferromagnetic"}, "run_times": {"this_property": ["Our DFT code, r²SCAN+rVV10 single point with Bader charges (16 atoms, 108 k-points, spin-polarised): 2.6 min on 16 vCPUs (Intel Xeon)."]}}